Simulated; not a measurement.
{"material": "Pt₂Si on BeTe(001)", "family": "semiconductors under one contact", "design": {"semiconductor": "BeTe", "face": "(001)", "contact": "Pt2Si"}, "name": "Pt₂Si on BeTe(001)", "semiconductor": "BeTe", "semiconductor_face": "(001)", "contact": "Pt2Si", "contact_structure": "ThH₂ type", "contact_space_group": "I4/mmm", "spin": "none, so any magnetic order is left out", "terminating_element": null, "segregated_element": null, "method": "Periodic cells of alternating semiconductor and contact, each with two interfaces and its own orientation of the contact, which takes the strain. The learned potential PET-MAD chose each cell's endings and arrangement. Our DFT code then relaxed all but the semiconductor's middle in r²SCAN (PAW, 480 eV). A barrier joins r²SCAN's Fermi level to the bulk's HSE06 band edges through the electrostatic potential in that middle, with spin–orbit coupling in the valence edge. It and the interface energy are means of the cell's two interfaces. The interface energy is against the bulk semiconductor and the strained contact, whose strain energy is the learned potential's, at the chemical potentials given, which are in the middle of any range that is left free, and against the pure element for any added atoms. That with no reservoir has each cell at the potentials that favour it least, of those that the two crystals allow. A relaxation has settled once its forces are under 0.12 eV/Å and the next step promises under 0.03 eV, or once they are under 0.35 eV/Å and two steps have gained under 0.03 eV.", "check_against_measurements": {"summary": "The calculated electron barriers were compared with 84 published values, for cleanly laid metals and a few silicides on 16 semiconductors, and their difference between two semiconductors under one contact was 0.42 eV off (root mean square), or 0.38 eV without two partly finished cases. Diamond, SiC, GaN and ZnO were then set aside, as their barriers had been 0.6 to 1.2 eV off in separate checks of changing the contact, and on the other eleven it was 0.30 eV off, against 0.58 eV for predicting none, with barriers that were 0.16 eV too low on average, and nearly 0.4 eV on ZnS, ZnTe and CdTe. The difference between two contacts on one III–V crystal was worse than predicting none, and so was that between two nitrides or other such compounds on Si or Ge. On Ge, counting a later comparison, six of the seven contacts that were calculated under 0.35 eV measure 0.49 to 0.60. The ordered alloys, InAs, GaSb, AlSb, AlP, BP, BAs, BeTe, CdSe, the polar faces of CdS, compound contacts on any of these but Si and Ge, hole barriers, interface energies and the effect of changing the face are unchecked.", "properties": {"electron barrier": {"bar": "missed, with an error in a change of 0.42 eV, against a bar of 0.40 and 1.50 for predicting no change, once two partly finished cases are counted", "least_change_taken_as_resolved": "0.45 eV"}}, "failed": {"a barrier's change between two contacts on one III–V crystal": "an error in a change of 0.22 eV, against a bar of 0.40 and 0.17 for predicting no change", "a barrier's change between two nitrides or other such compounds on Si or Ge": "an error in a change of 0.36 eV, against a bar of 0.40 and 0.26 for predicting no change"}}, "notes": ["every interface is clean and at 0 K; the search lets the outer 3 to 4 Å of each crystal mix, which for a reactive metal can take up most or all of the contact, as that may be only 11 Å thick", "the search is short and can miss the lowest arrangement, and the barriers have no image lowering or band bending", "the k-mesh is shifted to leave out the zone's centre, so states at a band's very edge aren't sampled; a negative barrier means that the Fermi level lies in the band, and its size is rough", "VASP supplied the band edges' small steps from the k-mesh to the true extrema, and the spin–orbit shift"], "caution": "Some of these results are doubtful; see the notes after them.", "electron_barrier_eV": 1.67, "hole_barrier_eV": 0.74, "hse06_band_gap_eV": 2.41, "interface_energy_J_per_m2": 0.8, "interface_energy_with_no_reservoir_J_per_m2": 1.6, "values_are": "means over the cells", "cells_without_a_result": 0, "barrier_standard_error_eV": 0.13, "barrier_standard_error_is": "from these cells' scatter", "chemical_potentials_against_the_elements_eV": {"Be": -0.47, "Te": -0.47, "Pt": -0.58, "Si": -1.16}, "cells": [{"contact_face": "(001)", "contact_strains_percent": [1.5, 1.5], "area_angstrom2": 64.1, "formula": "Be32Pt40Si16Te28", "electron_barrier_eV": 1.44, "hole_barrier_eV": 0.97, "interface_energy_J_per_m2": 0.69, "k_mesh": [4, 4, 1], "largest_force_eV_per_angstrom": 0.039, "relaxation_settled": true, "thickest_mixed_layer_angstrom": 0.0, "contact_atoms": 56, "contact_atoms_over_3.6_angstrom_from_the_semiconductors": 40, "structure_from_the_learned_potential": {"lattice_angstrom": [[8.005, 0.0, 0.0], [0.0, 8.005, 0.0], [3.981, 0.006, 34.268]], "species": ["Pt", "Pt", "Pt", "Pt", "Pt", "Pt", "Pt", "Pt", "Si", "Si", "Si", "Si", "Pt", "Pt", "Pt", "Pt", "Pt", "Pt", "Pt", "Pt", "Be", "Be", "Be", "Be", "Te", "Te", "Te", "Te", "Be", "Be", "Be", "Be", "Te", "Te", "Te", "Te", "Be", "Be", "Be", "Be", "Te", "Te", "Te", "Te", "Be", "Be", "Be", "Be", "Te", "Te", "Te", "Te", "Be", "Be", "Be", "Be", "Te", "Te", "Te", "Te", "Be", "Be", "Be", "Be", "Te", "Te", "Te", "Te", "Be", "Be", "Be", "Be", "Te", "Te", "Te", "Te", "Be", "Be", "Be", "Be", "Pt", "Pt", "Pt", "Pt", "Pt", "Pt", "Pt", "Pt", "Si", "Si", "Si", "Si", "Pt", "Pt", "Pt", "Pt", "Pt", "Pt", "Pt", "Pt", "Si", "Si", "Si", "Si", "Pt", "Pt", "Pt", "Pt", "Pt", "Pt", "Pt", "Pt", "Si", "Si", "Si", "Si"], "cartesian_positions_angstrom": [[8.012, 6.001, -14.27], [4.009, 6.001, -14.27], [4.009, 1.998, -14.27], [8.012, 1.998, -14.27], [2.007, 3.999, -14.204], [6.01, 3.999, -14.204], [6.01, 8.001, -14.204], [2.007, 8.001, -14.204], [8.013, 4.001, -12.72], [4.011, 4.001, -12.72], [4.011, 8.003, -12.72], [8.013, 8.003, -12.72], [4.01, 6.002, -11.364], [8.012, 1.999, -11.363], [8.012, 6.002, -11.364], [4.01, 1.999, -11.363], [2.01, 4.001, -11.306], [6.013, 8.003, -11.306], [2.01, 8.003, -11.306], [6.013, 4.001, -11.306], [2.008, 6.004, -10.084], [6.01, 2.002, -10.084], [2.008, 2.002, -10.084], [6.01, 6.004, -10.084], [2.001, 8.004, -8.476], [2.001, 4.004, -8.475], [6.003, 4.003, -8.475], [6.003, 8.005, -8.475], [8.004, 4.003, -7.079], [4.001, 4.003, -7.08], [4.001, 0.0, -7.079], [8.004, 0.0, -7.08], [4.003, 6.003, -5.669], [4.004, 2.002, -5.668], [0.001, 6.004, -5.669], [0.001, 2.0, -5.668], [6.004, 2.001, -4.245], [6.004, 6.004, -4.245], [2.001, 2.001, -4.245], [2.001, 6.004, -4.245], [6.004, 4.002, -2.83], [6.004, 8.005, -2.83], [2.001, 4.002, -2.83], [2.001, 8.005, -2.83], [0.0, 0.0, -1.415], [0.0, 4.002, -1.415], [4.002, 0.0, -1.415], [4.002, 4.002, -1.415], [0.0, 2.001, 0.0], [0.0, 6.004, 0.0], [4.002, 2.001, 0.0], [4.002, 6.004, 0.0], [2.001, 6.004, 1.415], [2.001, 2.001, 1.415], [6.004, 6.004, 1.415], [6.004, 2.001, 1.415], [2.001, 8.005, 2.83], [2.001, 4.002, 2.83], [6.004, 8.005, 2.83], [6.004, 4.002, 2.83], [4.002, 4.002, 4.245], [4.002, 0.0, 4.245], [8.005, 4.002, 4.245], [8.005, 0.0, 4.245], [4.002, 6.002, 5.667], [4.003, 2.0, 5.667], [-0.0, 6.002, 5.668], [-0.001, 2.0, 5.668], [2.0, 6.004, 7.08], [2.0, 2.001, 7.08], [6.002, 6.003, 7.08], [6.002, 2.002, 7.081], [6.005, -0.002, 8.474], [2.0, -0.002, 8.475], [2.001, 4.001, 8.474], [6.005, 4.001, 8.475], [7.999, 0.007, 10.084], [7.998, 4.01, 10.084], [3.996, 4.01, 10.084], [3.996, 0.007, 10.084], [5.995, 0.007, 11.312], [5.995, 4.009, 11.312], [1.992, 4.009, 11.312], [1.992, 0.007, 11.312], [7.994, 2.007, 11.368], [3.992, 6.01, 11.368], [7.994, 6.01, 11.368], [3.992, 2.007, 11.368], [5.992, 2.008, 12.726], [5.991, 6.01, 12.726], [1.989, 6.01, 12.726], [1.989, 2.008, 12.726], [5.988, 0.004, 14.213], [5.988, 4.006, 14.213], [1.986, 4.006, 14.213], [1.986, 0.004, 14.213], [7.99, 6.007, 14.276], [3.988, 2.005, 14.276], [7.99, 2.005, 14.276], [3.988, 6.007, 14.276], [3.99, 0.005, 15.677], [3.99, 4.007, 15.677], [7.992, 0.005, 15.677], [7.992, 4.007, 15.677], [3.988, 6.006, 17.136], [3.988, 2.004, 17.136], [7.99, 6.006, 17.136], [7.99, 2.004, 17.136], [5.99, 0.004, 17.139], [5.99, 4.006, 17.139], [1.988, 0.004, 17.139], [1.988, 4.006, 17.139], [1.988, 2.006, 18.599], [1.988, 6.008, 18.599], [5.99, 2.006, 18.599], [5.99, 6.008, 18.599]]}, "structure_relaxed_in_r2scan": {"lattice_angstrom": [[8.005, 0.0, 0.0], [0.0, 8.005, 0.0], [3.984, 0.004, 34.271]], "species": ["Pt", "Pt", "Pt", "Pt", "Pt", "Pt", "Pt", "Pt", "Si", "Si", "Si", "Si", "Pt", "Pt", "Pt", "Pt", "Pt", "Pt", "Pt", "Pt", "Be", "Be", "Be", "Be", "Te", "Te", "Te", "Te", "Be", "Be", "Be", "Be", "Te", "Te", "Te", "Te", "Be", "Be", "Be", "Be", "Te", "Te", "Te", "Te", "Be", "Be", "Be", "Be", "Te", "Te", "Te", "Te", "Be", "Be", "Be", "Be", "Te", "Te", "Te", "Te", "Be", "Be", "Be", "Be", "Te", "Te", "Te", "Te", "Be", "Be", "Be", "Be", "Te", "Te", "Te", "Te", "Be", "Be", "Be", "Be", "Pt", "Pt", "Pt", "Pt", "Pt", "Pt", "Pt", "Pt", "Si", "Si", "Si", "Si", "Pt", "Pt", "Pt", "Pt", "Pt", "Pt", "Pt", "Pt", "Si", "Si", "Si", "Si", "Pt", "Pt", "Pt", "Pt", "Pt", "Pt", "Pt", "Pt", "Si", "Si", "Si", "Si"], "cartesian_positions_angstrom": [[8.01, 6.002, -14.259], [4.007, 6.002, -14.259], [4.007, 2.0, -14.259], [8.01, 2.0, -14.259], [2.006, 4.001, -14.184], [6.008, 4.001, -14.184], [6.008, 8.004, -14.184], [2.006, 8.004, -14.184], [8.01, 4.001, -12.701], [4.007, 4.002, -12.701], [4.007, 8.004, -12.701], [8.01, 8.004, -12.701], [4.007, 6.003, -11.33], [8.009, 2.0, -11.33], [8.009, 6.003, -11.33], [4.007, 2.0, -11.33], [2.006, 4.002, -11.285], [6.008, 8.004, -11.285], [2.006, 8.004, -11.285], [6.008, 4.002, -11.285], [2.006, 6.003, -10.086], [6.008, 2.0, -10.086], [2.006, 2.0, -10.086], [6.008, 6.003, -10.086], [2.001, 8.004, -8.469], [2.002, 4.002, -8.469], [6.004, 4.002, -8.469], [6.005, 8.004, -8.469], [8.005, 4.002, -7.094], [4.002, 4.002, -7.093], [4.002, -0.001, -7.094], [8.005, -0.001, -7.092], [4.003, 6.004, -5.672], [4.003, 2.0, -5.672], [0.0, 6.002, -5.672], [0.001, 2.002, -5.672], [6.004, 2.001, -4.245], [6.004, 6.004, -4.245], [2.001, 2.001, -4.245], [2.001, 6.004, -4.245], [6.004, 4.002, -2.83], [6.004, 8.005, -2.83], [2.001, 4.002, -2.83], [2.001, 8.005, -2.83], [0.0, 0.0, -1.415], [0.0, 4.002, -1.415], [4.002, 0.0, -1.415], [4.002, 4.002, -1.415], [0.0, 2.001, 0.0], [0.0, 6.004, 0.0], [4.002, 2.001, 0.0], [4.002, 6.004, 0.0], [2.001, 6.004, 1.415], [2.001, 2.001, 1.415], [6.004, 6.004, 1.415], [6.004, 2.001, 1.415], [2.001, 8.005, 2.83], [2.001, 4.002, 2.83], [6.004, 8.005, 2.83], [6.004, 4.002, 2.83], [4.002, 4.002, 4.245], [4.002, 0.0, 4.245], [8.005, 4.002, 4.245], [8.005, 0.0, 4.245], [4.0, 6.004, 5.673], [3.999, 2.001, 5.673], [-0.003, 6.004, 5.672], [-0.002, 2.002, 5.672], [1.998, 6.003, 7.094], [1.998, 2.001, 7.095], [6.0, 6.003, 7.095], [6.0, 2.001, 7.094], [6.0, 0.001, 8.471], [1.997, -0.0, 8.472], [1.997, 4.003, 8.471], [6.0, 4.002, 8.471], [7.996, 0.004, 10.089], [7.996, 4.006, 10.089], [3.994, 4.006, 10.089], [3.994, 0.004, 10.089], [5.994, 0.004, 11.289], [5.994, 4.006, 11.289], [1.991, 4.006, 11.289], [1.991, 0.003, 11.289], [7.994, 2.004, 11.333], [3.992, 6.007, 11.333], [7.995, 6.007, 11.333], [3.992, 2.004, 11.333], [5.993, 2.004, 12.704], [5.993, 6.007, 12.704], [1.99, 6.007, 12.704], [1.99, 2.004, 12.704], [5.992, 0.003, 14.188], [5.992, 4.005, 14.188], [1.989, 4.005, 14.188], [1.989, 0.003, 14.188], [7.993, 6.006, 14.262], [3.99, 2.004, 14.262], [7.993, 2.004, 14.262], [3.99, 6.006, 14.262], [3.989, 0.003, 15.659], [3.99, 4.005, 15.659], [7.992, 0.003, 15.659], [7.992, 4.005, 15.659], [3.989, 6.006, 17.138], [3.989, 2.004, 17.138], [7.991, 6.006, 17.138], [7.991, 2.004, 17.138], [5.99, 0.002, 17.137], [5.99, 4.005, 17.137], [1.988, 0.002, 17.137], [1.988, 4.005, 17.137], [1.988, 2.004, 18.615], [1.988, 6.006, 18.615], [5.99, 2.004, 18.615], [5.99, 6.006, 18.615]]}}, {"contact_face": "(110)", "contact_strains_percent": [1.5, -5.0], "area_angstrom2": 64.1, "formula": "Be32Pt40Si16Te28", "electron_barrier_eV": 1.44, "hole_barrier_eV": 0.97, "interface_energy_J_per_m2": 0.69, "k_mesh": [4, 4, 1], "largest_force_eV_per_angstrom": 0.039, "relaxation_settled": true, "thickest_mixed_layer_angstrom": 0.0, "contact_atoms": 56, "contact_atoms_over_3.6_angstrom_from_the_semiconductors": 40, "structure_from_the_learned_potential": {"lattice_angstrom": [[8.005, 0.0, 0.0], [0.0, 8.005, 0.0], [3.977, 0.003, 34.268]], "species": ["Pt", "Pt", "Pt", "Pt", "Pt", "Pt", "Pt", "Pt", "Si", "Si", "Si", "Si", "Pt", "Pt", "Pt", "Pt", "Pt", "Pt", "Pt", "Pt", "Be", "Be", "Be", "Be", "Te", "Te", "Te", "Te", "Be", "Be", "Be", "Be", "Te", "Te", "Te", "Te", "Be", "Be", "Be", "Be", "Te", "Te", "Te", "Te", "Be", "Be", "Be", "Be", "Te", "Te", "Te", "Te", "Be", "Be", "Be", "Be", "Te", "Te", "Te", "Te", "Be", "Be", "Be", "Be", "Te", "Te", "Te", "Te", "Be", "Be", "Be", "Be", "Te", "Te", "Te", "Te", "Be", "Be", "Be", "Be", "Pt", "Pt", "Pt", "Pt", "Pt", "Pt", "Pt", "Pt", "Si", "Si", "Si", "Si", "Pt", "Pt", "Pt", "Pt", "Pt", "Pt", "Pt", "Pt", "Si", "Si", "Si", "Si", "Pt", "Pt", "Pt", "Pt", "Pt", "Pt", "Pt", "Pt", "Si", "Si", "Si", "Si"], "cartesian_positions_angstrom": [[8.012, 6.003, -14.27], [8.012, 2.001, -14.27], [4.01, 6.003, -14.27], [4.01, 2.001, -14.27], [2.008, 4.002, -14.205], [6.01, 4.002, -14.205], [6.01, -0.001, -14.205], [2.008, -0.001, -14.205], [4.011, 4.003, -12.72], [8.014, 4.003, -12.72], [4.011, 0.001, -12.72], [8.014, 0.001, -12.72], [4.01, 6.004, -11.364], [4.01, 2.002, -11.364], [8.012, 6.004, -11.364], [8.012, 2.002, -11.364], [2.01, 4.003, -11.306], [6.013, 4.003, -11.306], [6.013, 0.001, -11.306], [2.01, 0.001, -11.306], [6.011, 2.003, -10.084], [2.008, 6.006, -10.084], [2.008, 2.003, -10.084], [6.011, 6.006, -10.084], [6.004, -0.001, -8.476], [2.001, 0.001, -8.476], [6.004, 4.005, -8.475], [2.001, 4.003, -8.476], [8.004, 4.003, -7.08], [8.004, 0.0, -7.081], [4.002, 0.0, -7.08], [4.002, 4.003, -7.08], [4.004, 6.003, -5.669], [4.003, 2.001, -5.669], [0.001, 6.004, -5.669], [0.001, 2.0, -5.669], [6.004, 2.001, -4.245], [6.004, 6.004, -4.245], [2.001, 2.001, -4.245], [2.001, 6.004, -4.245], [6.004, 4.002, -2.83], [6.004, 8.005, -2.83], [2.001, 4.002, -2.83], [2.001, 8.005, -2.83], [0.0, 0.0, -1.415], [0.0, 4.002, -1.415], [4.002, 0.0, -1.415], [4.002, 4.002, -1.415], [0.0, 2.001, 0.0], [0.0, 6.004, 0.0], [4.002, 2.001, 0.0], [4.002, 6.004, 0.0], [2.001, 6.004, 1.415], [2.001, 2.001, 1.415], [6.004, 6.004, 1.415], [6.004, 2.001, 1.415], [2.001, 8.005, 2.83], [2.001, 4.002, 2.83], [6.004, 8.005, 2.83], [6.004, 4.002, 2.83], [4.002, 4.002, 4.245], [4.002, 0.0, 4.245], [8.005, 4.002, 4.245], [8.005, 0.0, 4.245], [4.0, 6.001, 5.668], [4.001, 2.0, 5.668], [0.001, 6.003, 5.668], [0.0, 1.999, 5.668], [1.999, 6.004, 7.081], [6.002, 2.002, 7.08], [1.999, 2.001, 7.081], [6.002, 6.004, 7.08], [6.005, -0.002, 8.474], [2.002, 4.001, 8.474], [6.002, 4.001, 8.474], [1.999, -0.002, 8.475], [3.994, 0.007, 10.083], [3.994, 4.009, 10.084], [7.996, 4.009, 10.083], [7.996, 0.007, 10.084], [1.989, 4.009, 11.312], [1.989, 0.006, 11.312], [5.992, 0.006, 11.312], [5.992, 4.009, 11.312], [3.989, 6.01, 11.368], [3.989, 2.007, 11.368], [7.991, 6.009, 11.368], [7.991, 2.007, 11.368], [1.986, 2.007, 12.726], [1.986, 6.01, 12.726], [5.988, 6.01, 12.726], [5.988, 2.007, 12.726], [1.983, 4.006, 14.213], [1.983, 0.004, 14.213], [5.985, 0.004, 14.213], [5.985, 4.006, 14.213], [3.984, 2.004, 14.275], [3.984, 6.007, 14.275], [7.987, 2.004, 14.275], [7.987, 6.007, 14.275], [3.986, 0.004, 15.677], [3.986, 4.007, 15.677], [7.988, 0.004, 15.677], [7.988, 4.007, 15.677], [3.984, 2.004, 17.136], [3.984, 6.006, 17.136], [7.987, 2.004, 17.136], [7.987, 6.006, 17.136], [5.986, 0.003, 17.139], [5.986, 4.005, 17.139], [1.984, 0.003, 17.139], [1.984, 4.005, 17.139], [1.984, 2.006, 18.599], [1.984, 6.008, 18.599], [5.986, 2.006, 18.599], [5.986, 6.008, 18.599]]}, "structure_relaxed_in_r2scan": {"lattice_angstrom": [[8.005, 0.0, 0.0], [0.0, 8.005, 0.0], [3.981, 0.001, 34.271]], "species": ["Pt", "Pt", "Pt", "Pt", "Pt", "Pt", "Pt", "Pt", "Si", "Si", "Si", "Si", "Pt", "Pt", "Pt", "Pt", "Pt", "Pt", "Pt", "Pt", "Be", "Be", "Be", "Be", "Te", "Te", "Te", "Te", "Be", "Be", "Be", "Be", "Te", "Te", "Te", "Te", "Be", "Be", "Be", "Be", "Te", "Te", "Te", "Te", "Be", "Be", "Be", "Be", "Te", "Te", "Te", "Te", "Be", "Be", "Be", "Be", "Te", "Te", "Te", "Te", "Be", "Be", "Be", "Be", "Te", "Te", "Te", "Te", "Be", "Be", "Be", "Be", "Te", "Te", "Te", "Te", "Be", "Be", "Be", "Be", "Pt", "Pt", "Pt", "Pt", "Pt", "Pt", "Pt", "Pt", "Si", "Si", "Si", "Si", "Pt", "Pt", "Pt", "Pt", "Pt", "Pt", "Pt", "Pt", "Si", "Si", "Si", "Si", "Pt", "Pt", "Pt", "Pt", "Pt", "Pt", "Pt", "Pt", "Si", "Si", "Si", "Si"], "cartesian_positions_angstrom": [[8.009, 6.004, -14.259], [8.009, 2.002, -14.259], [4.007, 6.004, -14.259], [4.007, 2.002, -14.259], [2.006, 4.003, -14.184], [6.008, 4.003, -14.184], [6.008, 0.001, -14.184], [2.006, 0.001, -14.184], [4.007, 4.003, -12.701], [8.009, 4.003, -12.701], [4.007, 0.001, -12.701], [8.009, 0.001, -12.701], [4.007, 6.004, -11.33], [4.007, 2.002, -11.33], [8.009, 6.004, -11.33], [8.009, 2.002, -11.33], [2.006, 4.003, -11.285], [6.008, 4.003, -11.285], [6.008, 0.001, -11.285], [2.006, 0.001, -11.285], [6.008, 2.002, -10.086], [2.006, 6.004, -10.086], [2.006, 2.002, -10.086], [6.008, 6.004, -10.086], [6.004, 0.0, -8.469], [2.002, 0.0, -8.469], [6.004, 4.003, -8.469], [2.002, 4.003, -8.469], [8.005, 4.002, -7.093], [8.005, -0.0, -7.093], [4.002, -0.0, -7.093], [4.002, 4.002, -7.093], [4.003, 6.004, -5.672], [4.003, 2.001, -5.672], [0.001, 6.003, -5.672], [0.0, 2.002, -5.672], [6.004, 2.001, -4.245], [6.004, 6.004, -4.245], [2.001, 2.001, -4.245], [2.001, 6.004, -4.245], [6.004, 4.002, -2.83], [6.004, 8.005, -2.83], [2.001, 4.002, -2.83], [2.001, 8.005, -2.83], [0.0, 0.0, -1.415], [0.0, 4.002, -1.415], [4.002, 0.0, -1.415], [4.002, 4.002, -1.415], [0.0, 2.001, 0.0], [0.0, 6.004, 0.0], [4.002, 2.001, 0.0], [4.002, 6.004, 0.0], [2.001, 6.004, 1.415], [2.001, 2.001, 1.415], [6.004, 6.004, 1.415], [6.004, 2.001, 1.415], [2.001, 8.005, 2.83], [2.001, 4.002, 2.83], [6.004, 8.005, 2.83], [6.004, 4.002, 2.83], [4.002, 4.002, 4.245], [4.002, 0.0, 4.245], [8.005, 4.002, 4.245], [8.005, 0.0, 4.245], [4.0, 6.004, 5.672], [4.0, 2.001, 5.672], [-0.004, 6.004, 5.672], [-0.004, 2.002, 5.672], [1.997, 6.003, 7.094], [6.0, 2.001, 7.095], [1.997, 2.001, 7.094], [6.0, 6.003, 7.095], [5.998, -0.0, 8.472], [1.996, 4.002, 8.471], [5.998, 4.002, 8.472], [1.996, -0.001, 8.471], [3.992, 0.003, 10.089], [3.992, 4.006, 10.089], [7.994, 4.006, 10.089], [7.994, 0.003, 10.089], [1.989, 4.005, 11.289], [1.989, 0.003, 11.289], [5.991, 0.003, 11.289], [5.991, 4.005, 11.289], [3.99, 6.006, 11.333], [3.99, 2.004, 11.333], [7.992, 6.006, 11.333], [7.992, 2.004, 11.333], [1.988, 2.004, 12.704], [1.988, 6.006, 12.704], [5.99, 6.006, 12.704], [5.99, 2.004, 12.704], [1.986, 4.005, 14.188], [1.986, 0.002, 14.188], [5.988, 0.002, 14.188], [5.988, 4.005, 14.188], [3.987, 2.004, 14.262], [3.987, 6.006, 14.262], [7.99, 2.004, 14.262], [7.99, 6.006, 14.262], [3.986, 0.002, 15.659], [3.986, 4.005, 15.659], [7.989, 0.002, 15.659], [7.989, 4.005, 15.659], [3.986, 2.003, 17.138], [3.986, 6.006, 17.138], [7.988, 2.003, 17.138], [7.988, 6.006, 17.138], [5.987, 0.002, 17.137], [5.987, 4.004, 17.137], [1.985, 0.002, 17.137], [1.985, 4.004, 17.137], [1.985, 2.003, 18.615], [1.985, 6.006, 18.615], [5.987, 2.003, 18.615], [5.987, 6.006, 18.615]]}}, {"contact_face": "(110)", "contact_strains_percent": [1.5, -5.0], "area_angstrom2": 80.1, "formula": "Be41Pt51Si20Te37", "electron_barrier_eV": 1.9, "hole_barrier_eV": 0.51, "interface_energy_J_per_m2": 0.9, "rough_electron_barriers_at_the_semiconductors_upper_and_lower_faces_from_the_field_in_its_middle_eV": [1.74, 2.06], "k_mesh": [4, 4, 1], "largest_force_eV_per_angstrom": 0.079, "relaxation_settled": true, "thickest_mixed_layer_angstrom": 0.8, "contact_atoms": 71, "contact_atoms_over_3.6_angstrom_from_the_semiconductors": 47, "structure_from_the_learned_potential": {"lattice_angstrom": [[4.002, 8.005, 0.0], [-8.005, 4.002, 0.0], [-0.798, 1.527, 35.948]], "species": ["Pt", "Pt", "Pt", "Pt", "Pt", "Pt", "Pt", "Pt", "Pt", "Pt", "Si", "Si", "Si", "Si", "Si", "Pt", "Pt", "Pt", "Pt", "Pt", "Pt", "Pt", "Pt", "Pt", "Pt", "Be", "Be", "Be", "Be", "Be", "Te", "Pt", "Te", "Te", "Te", "Te", "Te", "Be", "Be", "Be", "Be", "Be", "Te", "Te", "Te", "Te", "Te", "Be", "Be", "Be", "Be", "Be", "Te", "Te", "Te", "Te", "Te", "Be", "Be", "Be", "Be", "Be", "Te", "Te", "Te", "Te", "Te", "Be", "Be", "Be", "Be", "Be", "Te", "Te", "Te", "Te", "Te", "Be", "Be", "Be", "Be", "Be", "Te", "Te", "Te", "Te", "Te", "Be", "Be", "Be", "Be", "Be", "Te", "Te", "Te", "Te", "Te", "Te", "Be", "Be", "Be", "Be", "Be", "Be", "Pt", "Pt", "Pt", "Pt", "Pt", "Pt", "Pt", "Pt", "Pt", "Pt", "Si", "Si", "Si", "Si", "Si", "Pt", "Pt", "Pt", "Pt", "Pt", "Pt", "Pt", "Pt", "Pt", "Pt", "Si", "Si", "Si", "Si", "Si", "Pt", "Pt", "Pt", "Pt", "Pt", "Pt", "Pt", "Pt", "Pt", "Pt", "Si", "Si", "Si", "Si", "Si"], "cartesian_positions_angstrom": [[-1.802, 5.874, -15.123], [-1.397, 8.681, -15.092], [-2.182, 3.072, -15.088], [1.413, 8.264, -15.074], [-3.793, 11.884, -15.078], [-4.992, 3.493, -15.079], [0.998, 5.463, -15.05], [-4.599, 6.303, -15.051], [0.616, 2.673, -15.038], [-4.208, 9.088, -15.014], [-2.635, 10.323, -13.568], [-0.212, 7.033, -13.577], [-3.399, 4.728, -13.573], [-0.951, 1.429, -13.546], [-5.805, 7.895, -13.508], [-1.434, 8.685, -12.286], [-2.193, 3.063, -12.262], [1.371, 8.253, -12.204], [-5.003, 3.534, -12.208], [-1.824, 5.891, -12.161], [-3.807, 11.867, -12.055], [0.598, 2.685, -12.034], [0.96, 5.458, -12.033], [-4.604, 6.332, -12.024], [-4.251, 9.109, -11.97], [-0.772, 4.266, -10.912], [-2.894, 7.539, -10.895], [-6.186, 5.054, -10.875], [2.512, 6.754, -10.836], [-5.86, 7.874, -10.666], [-3.536, 1.918, -10.334], [-2.237, 10.129, -10.122], [-2.157, 7.975, -8.536], [-1.858, 4.255, -8.564], [2.04, 7.708, -8.541], [-6.064, 4.206, -8.514], [-5.992, 7.964, -8.319], [-3.945, 4.071, -7.204], [-0.006, 7.915, -7.196], [3.954, 8.031, -7.08], [-0.023, 3.997, -7.052], [-4.023, 8.009, -7.0], [0.011, 10.001, -5.784], [-3.988, 5.985, -5.637], [-3.984, 10.03, -5.635], [-0.024, 1.999, -5.636], [-0.012, 6.009, -5.635], [2.001, 6.004, -4.245], [-2.001, 2.001, -4.245], [-2.001, 6.004, -4.245], [-2.001, 10.006, -4.245], [-6.004, 6.004, -4.245], [2.001, 8.005, -2.83], [-2.001, 4.002, -2.83], [-2.001, 8.005, -2.83], [-6.004, 4.002, -2.83], [-6.004, 8.005, -2.83], [-4.002, 8.005, -1.415], [0.0, 0.0, -1.415], [0.0, 4.002, -1.415], [0.0, 8.005, -1.415], [-4.002, 4.002, -1.415], [-4.002, 10.006, 0.0], [0.0, 2.001, 0.0], [0.0, 6.004, 0.0], [0.0, 10.006, 0.0], [-4.002, 6.004, 0.0], [-2.001, 6.004, 1.415], [-2.001, 10.006, 1.415], [-6.004, 6.004, 1.415], [2.001, 6.004, 1.415], [-2.001, 2.001, 1.415], [-2.001, 8.005, 2.83], [-6.004, 4.002, 2.83], [-6.004, 8.005, 2.83], [2.001, 8.005, 2.83], [-2.001, 4.002, 2.83], [0.0, 4.002, 4.245], [0.0, 8.005, 4.245], [-4.002, 4.002, 4.245], [-4.002, 8.005, 4.245], [4.002, 8.005, 4.245], [-0.041, 6.016, 5.599], [0.002, 10.031, 5.66], [-4.008, 6.008, 5.786], [-4.032, 9.985, 5.669], [0.054, 1.977, 5.627], [-1.944, 1.986, 7.021], [1.915, 6.013, 7.042], [-2.024, 9.972, 7.089], [-1.928, 6.06, 7.167], [-6.055, 5.962, 7.221], [2.012, 8.013, 8.344], [-1.563, 3.934, 8.471], [-1.928, 8.055, 8.536], [1.428, 4.11, 8.551], [-6.014, 3.878, 8.621], [-4.13, 6.422, 10.39], [1.837, 8.145, 10.676], [-4.713, 3.385, 10.711], [-1.764, 3.101, 10.873], [-1.059, 8.497, 10.841], [-7.34, 3.801, 10.855], [1.437, 5.276, 11.006], [-3.407, 1.797, 11.885], [-0.616, 1.398, 12.03], [0.256, 6.999, 12.069], [3.045, 6.602, 12.06], [-2.167, 10.192, 12.119], [-3.04, 4.575, 12.097], [-5.82, 5.013, 12.146], [-0.213, 4.2, 12.183], [-2.546, 7.396, 12.251], [-5.38, 7.801, 12.26], [1.832, 8.198, 13.538], [-1.361, 5.784, 13.582], [0.959, 2.61, 13.584], [-4.61, 3.395, 13.58], [-3.78, 9.031, 13.61], [-3.395, 1.787, 15.003], [-3.0, 4.596, 15.049], [-0.605, 1.403, 15.059], [0.226, 7.001, 15.059], [-5.809, 5.012, 15.077], [3.017, 6.618, 15.069], [-2.189, 10.214, 15.104], [-2.575, 7.405, 15.095], [-5.403, 7.818, 15.096], [-0.202, 4.202, 15.124], [-7.401, 3.814, 16.524], [1.412, 5.422, 16.522], [-1.812, 2.988, 16.508], [-0.968, 8.615, 16.51], [-4.192, 6.203, 16.511], [-2.192, 10.21, 17.992], [-5.394, 7.813, 17.97], [-0.595, 1.404, 17.976], [0.211, 7.006, 17.978], [-2.994, 4.598, 17.967], [-5.796, 5.013, 17.984], [3.01, 6.611, 17.992], [-0.194, 4.203, 17.991], [-3.392, 1.798, 17.978], [-2.589, 7.405, 17.955], [1.013, 2.623, 19.447], [1.809, 8.195, 19.452], [-1.382, 5.798, 19.438], [-4.587, 3.407, 19.444], [-3.807, 9.017, 19.443]]}, "structure_relaxed_in_r2scan": {"lattice_angstrom": [[4.002, 8.005, 0.0], [-8.005, 4.002, 0.0], [-0.792, 1.523, 35.951]], "species": ["Pt", "Pt", "Pt", "Pt", "Pt", "Pt", "Pt", "Pt", "Pt", "Pt", "Si", "Si", "Si", "Si", "Si", "Pt", "Pt", "Pt", "Pt", "Pt", "Pt", "Pt", "Pt", "Pt", "Pt", "Be", "Be", "Be", "Be", "Be", "Te", "Pt", "Te", "Te", "Te", "Te", "Te", "Be", "Be", "Be", "Be", "Be", "Te", "Te", "Te", "Te", "Te", "Be", "Be", "Be", "Be", "Be", "Te", "Te", "Te", "Te", "Te", "Be", "Be", "Be", "Be", "Be", "Te", "Te", "Te", "Te", "Te", "Be", "Be", "Be", "Be", "Be", "Te", "Te", "Te", "Te", "Te", "Be", "Be", "Be", "Be", "Be", "Te", "Te", "Te", "Te", "Te", "Be", "Be", "Be", "Be", "Be", "Te", "Te", "Te", "Te", "Te", "Te", "Be", "Be", "Be", "Be", "Be", "Be", "Pt", "Pt", "Pt", "Pt", "Pt", "Pt", "Pt", "Pt", "Pt", "Pt", "Si", "Si", "Si", "Si", "Si", "Pt", "Pt", "Pt", "Pt", "Pt", "Pt", "Pt", "Pt", "Pt", "Pt", "Si", "Si", "Si", "Si", "Si", "Pt", "Pt", "Pt", "Pt", "Pt", "Pt", "Pt", "Pt", "Pt", "Pt", "Si", "Si", "Si", "Si", "Si"], "cartesian_positions_angstrom": [[-1.804, 5.876, -15.128], [-1.39, 8.673, -15.098], [-2.186, 3.08, -15.095], [1.421, 8.281, -15.088], [-3.792, 11.882, -15.083], [-4.997, 3.491, -15.076], [1.004, 5.475, -15.054], [-4.598, 6.295, -15.053], [0.616, 2.68, -15.037], [-4.206, 9.083, -15.021], [-2.631, 10.318, -13.557], [-0.212, 7.03, -13.563], [-3.391, 4.732, -13.56], [-0.936, 1.42, -13.534], [-5.808, 7.885, -13.475], [-1.399, 8.703, -12.27], [-2.172, 3.057, -12.258], [1.396, 8.248, -12.196], [-4.978, 3.515, -12.196], [-1.816, 5.896, -12.147], [-3.785, 11.859, -12.058], [0.601, 2.678, -12.024], [0.97, 5.459, -12.027], [-4.601, 6.314, -12.014], [-4.232, 9.098, -11.996], [-0.777, 4.285, -10.866], [-2.886, 7.52, -10.867], [-6.179, 5.046, -10.826], [2.543, 6.744, -10.799], [-5.852, 7.876, -10.671], [-3.582, 1.931, -10.347], [-2.336, 10.122, -10.086], [-2.156, 7.97, -8.512], [-1.868, 4.235, -8.556], [2.034, 7.691, -8.53], [-6.068, 4.195, -8.482], [-5.997, 7.971, -8.324], [-3.953, 4.063, -7.183], [-0.007, 7.922, -7.179], [3.954, 8.029, -7.074], [-0.029, 3.992, -7.047], [-4.022, 8.02, -6.996], [0.016, 10.0, -5.773], [-3.993, 5.988, -5.641], [-3.993, 10.031, -5.629], [-0.023, 1.998, -5.636], [-0.014, 6.008, -5.641], [2.001, 6.004, -4.245], [-2.001, 2.001, -4.245], [-2.001, 6.004, -4.245], [-2.001, 10.006, -4.245], [-6.004, 6.004, -4.245], [2.001, 8.005, -2.83], [-2.001, 4.002, -2.83], [-2.001, 8.005, -2.83], [-6.004, 4.002, -2.83], [-6.004, 8.005, -2.83], [-4.002, 8.005, -1.415], [0.0, 0.0, -1.415], [0.0, 4.002, -1.415], [0.0, 8.005, -1.415], [-4.002, 4.002, -1.415], [-4.002, 10.006, 0.0], [0.0, 2.001, 0.0], [0.0, 6.004, 0.0], [0.0, 10.006, 0.0], [-4.002, 6.004, 0.0], [-2.001, 6.004, 1.415], [-2.001, 10.006, 1.415], [-6.004, 6.004, 1.415], [2.001, 6.004, 1.415], [-2.001, 2.001, 1.415], [-2.001, 8.005, 2.83], [-6.004, 4.002, 2.83], [-6.004, 8.005, 2.83], [2.001, 8.005, 2.83], [-2.001, 4.002, 2.83], [0.0, 4.002, 4.245], [0.0, 8.005, 4.245], [-4.002, 4.002, 4.245], [-4.002, 8.005, 4.245], [4.002, 8.005, 4.245], [-0.034, 6.022, 5.603], [0.001, 10.032, 5.662], [-4.002, 6.011, 5.788], [-4.03, 9.983, 5.67], [0.051, 1.976, 5.626], [-1.942, 1.982, 7.011], [1.918, 6.02, 7.043], [-2.026, 9.971, 7.086], [-1.92, 6.07, 7.151], [-6.053, 5.956, 7.192], [2.015, 8.023, 8.355], [-1.54, 3.932, 8.458], [-1.934, 8.057, 8.533], [1.418, 4.107, 8.528], [-6.024, 3.886, 8.589], [-4.121, 6.364, 10.367], [1.838, 8.151, 10.678], [-4.745, 3.378, 10.677], [-1.746, 3.106, 10.86], [-1.064, 8.506, 10.812], [-7.32, 3.79, 10.821], [1.418, 5.284, 10.946], [-3.394, 1.806, 11.919], [-0.599, 1.396, 12.029], [0.248, 7.003, 12.056], [3.041, 6.592, 12.041], [-2.158, 10.188, 12.132], [-3.032, 4.589, 12.115], [-5.808, 5.018, 12.168], [-0.199, 4.205, 12.164], [-2.569, 7.387, 12.251], [-5.378, 7.801, 12.225], [1.835, 8.191, 13.492], [-1.348, 5.779, 13.566], [0.962, 2.622, 13.568], [-4.606, 3.389, 13.563], [-3.796, 9.035, 13.586], [-3.389, 1.786, 15.004], [-2.984, 4.598, 15.045], [-0.598, 1.404, 15.055], [0.218, 7.001, 15.06], [-5.8, 5.008, 15.082], [3.01, 6.628, 15.069], [-2.19, 10.21, 15.101], [-2.582, 7.412, 15.086], [-5.4, 7.816, 15.088], [-0.191, 4.2, 15.133], [-7.402, 3.813, 16.53], [1.417, 5.419, 16.533], [-1.806, 2.99, 16.512], [-0.972, 8.603, 16.513], [-4.19, 6.203, 16.511], [-2.185, 10.211, 17.98], [-5.388, 7.812, 17.971], [-0.596, 1.405, 17.975], [0.218, 7.002, 17.976], [-2.993, 4.601, 17.96], [-5.794, 5.011, 17.98], [3.016, 6.611, 17.992], [-0.189, 4.2, 18.001], [-3.394, 1.797, 17.955], [-2.588, 7.405, 17.946], [1.016, 2.619, 19.451], [1.812, 8.19, 19.45], [-1.376, 5.801, 19.436], [-4.583, 3.406, 19.44], [-3.801, 9.014, 19.441]]}}, {"contact_face": "(001)", "contact_strains_percent": [1.5, 1.5], "area_angstrom2": 80.1, "formula": "Be40Pt51Si20Te37", "electron_barrier_eV": 1.91, "hole_barrier_eV": 0.5, "interface_energy_J_per_m2": 0.91, "rough_electron_barriers_at_the_semiconductors_upper_and_lower_faces_from_the_field_in_its_middle_eV": [2.07, 1.74], "k_mesh": [4, 4, 1], "largest_force_eV_per_angstrom": 0.038, "relaxation_settled": true, "thickest_mixed_layer_angstrom": 1.1, "contact_atoms": 71, "contact_atoms_over_3.6_angstrom_from_the_semiconductors": 48, "structure_from_the_learned_potential": {"lattice_angstrom": [[4.002, 8.005, 0.0], [-8.005, 4.002, 0.0], [-2.587, -3.278, 36.162]], "species": ["Pt", "Pt", "Pt", "Pt", "Pt", "Pt", "Pt", "Pt", "Pt", "Pt", "Si", "Si", "Si", "Si", "Si", "Pt", "Pt", "Pt", "Pt", "Pt", "Pt", "Pt", "Pt", "Pt", "Pt", "Be", "Be", "Be", "Be", "Be", "Te", "Pt", "Te", "Te", "Te", "Te", "Te", "Be", "Be", "Be", "Be", "Be", "Te", "Te", "Te", "Te", "Te", "Be", "Be", "Be", "Be", "Be", "Te", "Te", "Te", "Te", "Te", "Be", "Be", "Be", "Be", "Be", "Te", "Te", "Te", "Te", "Te", "Be", "Be", "Be", "Be", "Be", "Te", "Te", "Te", "Te", "Te", "Be", "Be", "Be", "Be", "Be", "Te", "Te", "Te", "Te", "Te", "Be", "Be", "Be", "Be", "Be", "Te", "Te", "Te", "Te", "Te", "Te", "Be", "Be", "Be", "Be", "Be", "Pt", "Pt", "Pt", "Pt", "Pt", "Pt", "Pt", "Pt", "Pt", "Pt", "Si", "Si", "Si", "Si", "Si", "Pt", "Pt", "Pt", "Pt", "Pt", "Pt", "Pt", "Pt", "Pt", "Pt", "Si", "Si", "Si", "Si", "Si", "Pt", "Pt", "Pt", "Pt", "Pt", "Pt", "Pt", "Pt", "Pt", "Pt", "Si", "Si", "Si", "Si", "Si"], "cartesian_positions_angstrom": [[-6.223, 5.667, -15.331], [-2.603, 10.855, -15.293], [2.568, 7.27, -15.266], [-0.212, 7.664, -15.282], [-1.032, 2.088, -15.258], [-3.005, 8.06, -15.267], [-3.418, 5.26, -15.239], [-0.619, 4.877, -15.216], [-3.812, 2.465, -15.237], [2.18, 4.475, -15.211], [0.149, 0.442, -13.83], [-4.58, 6.885, -13.778], [-1.352, 9.246, -13.742], [-2.258, 3.708, -13.715], [0.977, 6.059, -13.7], [-6.224, 5.619, -12.564], [-2.57, 10.864, -12.428], [2.611, 7.266, -12.361], [-2.994, 8.072, -12.36], [-1.053, 2.074, -12.331], [-0.18, 7.682, -12.301], [2.207, 4.416, -12.244], [-0.645, 4.879, -12.223], [-3.804, 2.505, -12.167], [-3.428, 5.289, -12.174], [0.577, 3.165, -11.203], [-5.175, 4.132, -11.072], [1.465, 8.813, -11.069], [-1.809, 6.597, -11.055], [-2.18, 3.689, -10.891], [-4.109, 9.766, -10.596], [-5.663, 6.441, -10.131], [-1.988, 7.18, -8.581], [1.915, 8.668, -8.574], [-5.912, 4.235, -8.612], [-2.018, 3.861, -8.413], [1.986, 4.26, -8.313], [-0.002, 0.116, -7.255], [-0.048, 7.962, -7.209], [-3.968, 7.9, -7.116], [-4.06, 4.001, -7.043], [0.019, 3.987, -6.983], [-0.066, 9.963, -5.685], [-4.006, 5.979, -5.61], [-3.954, 10.042, -5.786], [0.013, 1.979, -5.636], [0.022, 6.027, -5.641], [2.001, 6.004, -4.245], [-2.001, 2.001, -4.245], [-2.001, 6.004, -4.245], [-2.001, 10.006, -4.245], [-6.004, 6.004, -4.245], [2.001, 8.005, -2.83], [-2.001, 4.002, -2.83], [-2.001, 8.005, -2.83], [-6.004, 4.002, -2.83], [-6.004, 8.005, -2.83], [-4.002, 8.005, -1.415], [0.0, 0.0, -1.415], [0.0, 4.002, -1.415], [0.0, 8.005, -1.415], [-4.002, 4.002, -1.415], [-4.002, 10.006, 0.0], [0.0, 2.001, 0.0], [0.0, 6.004, 0.0], [0.0, 10.006, 0.0], [-4.002, 6.004, 0.0], [-2.001, 6.004, 1.415], [-2.001, 10.006, 1.415], [-6.004, 6.004, 1.415], [2.001, 6.004, 1.415], [-2.001, 2.001, 1.415], [-2.001, 8.005, 2.83], [-6.004, 4.002, 2.83], [-6.004, 8.005, 2.83], [2.001, 8.005, 2.83], [-2.001, 4.002, 2.83], [0.0, 4.002, 4.245], [0.0, 8.005, 4.245], [-4.002, 4.002, 4.245], [-4.002, 8.005, 4.245], [4.002, 8.005, 4.245], [-0.002, 5.971, 5.628], [-0.037, 10.047, 5.624], [-4.003, 6.002, 5.836], [-3.968, 9.963, 5.625], [0.001, 2.031, 5.629], [-2.027, 2.079, 6.992], [2.022, 5.921, 6.992], [-2.003, 10.008, 7.144], [-6.142, 6.07, 7.259], [-1.866, 5.934, 7.259], [1.988, 8.001, 8.306], [2.05, 4.148, 8.587], [-2.048, 3.85, 8.586], [-1.224, 8.052, 8.506], [-6.791, 3.952, 8.505], [-4.005, 5.997, 10.45], [2.002, 7.995, 10.752], [-7.133, 3.634, 10.947], [-0.871, 8.361, 10.945], [-1.604, 2.931, 10.897], [1.609, 5.067, 10.903], [3.196, 6.412, 12.077], [0.808, 9.585, 12.066], [-0.432, 1.214, 12.076], [0.431, 6.778, 12.08], [-2.001, 9.999, 12.165], [-0.0, 3.995, 12.193], [-5.617, 4.814, 12.217], [-2.389, 7.179, 12.209], [-2.815, 4.377, 12.234], [-5.194, 7.614, 12.239], [2.003, 7.999, 13.562], [-4.424, 3.165, 13.584], [-3.581, 8.828, 13.587], [1.174, 2.407, 13.597], [-1.178, 5.584, 13.592], [0.794, 9.586, 15.07], [3.206, 6.403, 15.088], [0.411, 6.79, 15.078], [-0.415, 1.196, 15.083], [-2.392, 7.195, 15.087], [-5.62, 4.79, 15.101], [-2.806, 4.38, 15.106], [-5.205, 7.606, 15.116], [-2.002, 9.997, 15.127], [-0.003, 3.993, 15.142], [-4.004, 5.993, 16.525], [1.602, 5.206, 16.541], [-0.788, 8.395, 16.528], [-7.217, 3.6, 16.54], [-1.604, 2.779, 16.539], [-5.203, 7.591, 17.994], [0.398, 6.798, 18.0], [-1.996, 9.993, 18.008], [-0.405, 1.193, 18.021], [-2.806, 4.39, 17.984], [-5.608, 4.788, 17.998], [-0.003, 3.994, 18.022], [-2.4, 7.193, 17.982], [3.201, 6.399, 17.999], [-3.202, 1.589, 18.004], [-1.211, 5.609, 19.46], [-3.585, 8.786, 19.451], [1.989, 8.014, 19.475], [-4.397, 3.18, 19.467], [1.197, 2.385, 19.468]]}, "structure_relaxed_in_r2scan": {"lattice_angstrom": [[4.002, 8.005, 0.0], [-8.005, 4.002, 0.0], [-2.598, -3.28, 36.168]], "species": ["Pt", "Pt", "Pt", "Pt", "Pt", "Pt", "Pt", "Pt", "Pt", "Pt", "Si", "Si", "Si", "Si", "Si", "Pt", "Pt", "Pt", "Pt", "Pt", "Pt", "Pt", "Pt", "Pt", "Pt", "Be", "Be", "Be", "Be", "Be", "Te", "Pt", "Te", "Te", "Te", "Te", "Te", "Be", "Be", "Be", "Be", "Be", "Te", "Te", "Te", "Te", "Te", "Be", "Be", "Be", "Be", "Be", "Te", "Te", "Te", "Te", "Te", "Be", "Be", "Be", "Be", "Be", "Te", "Te", "Te", "Te", "Te", "Be", "Be", "Be", "Be", "Be", "Te", "Te", "Te", "Te", "Te", "Be", "Be", "Be", "Be", "Be", "Te", "Te", "Te", "Te", "Te", "Be", "Be", "Be", "Be", "Be", "Te", "Te", "Te", "Te", "Te", "Te", "Be", "Be", "Be", "Be", "Be", "Pt", "Pt", "Pt", "Pt", "Pt", "Pt", "Pt", "Pt", "Pt", "Pt", "Si", "Si", "Si", "Si", "Si", "Pt", "Pt", "Pt", "Pt", "Pt", "Pt", "Pt", "Pt", "Pt", "Pt", "Si", "Si", "Si", "Si", "Si", "Pt", "Pt", "Pt", "Pt", "Pt", "Pt", "Pt", "Pt", "Pt", "Pt", "Si", "Si", "Si", "Si", "Si"], "cartesian_positions_angstrom": [[-6.22, 5.671, -15.338], [-2.596, 10.867, -15.291], [2.571, 7.263, -15.255], [-0.202, 7.662, -15.287], [-1.028, 2.086, -15.267], [-2.986, 8.074, -15.263], [-3.41, 5.268, -15.234], [-0.612, 4.875, -15.222], [-3.809, 2.464, -15.24], [2.195, 4.468, -15.215], [0.146, 0.444, -13.822], [-4.573, 6.884, -13.762], [-1.337, 9.238, -13.727], [-2.258, 3.702, -13.682], [0.982, 6.065, -13.683], [-6.221, 5.626, -12.572], [-2.582, 10.865, -12.436], [2.616, 7.266, -12.342], [-2.99, 8.064, -12.354], [-1.055, 2.061, -12.319], [-0.171, 7.687, -12.28], [2.208, 4.421, -12.251], [-0.628, 4.874, -12.227], [-3.812, 2.502, -12.169], [-3.42, 5.281, -12.182], [0.553, 3.157, -11.181], [-5.178, 4.136, -11.064], [1.453, 8.822, -11.029], [-1.788, 6.595, -11.025], [-2.171, 3.684, -10.89], [-4.092, 9.751, -10.6], [-5.693, 6.413, -10.103], [-1.982, 7.197, -8.572], [1.914, 8.652, -8.558], [-5.929, 4.193, -8.613], [-2.006, 3.885, -8.397], [1.981, 4.241, -8.308], [-0.004, 0.126, -7.231], [-0.038, 7.962, -7.193], [-3.979, 7.903, -7.104], [-4.069, 4.015, -7.048], [0.032, 3.984, -6.967], [-0.068, 9.976, -5.689], [-4.006, 5.982, -5.613], [-3.958, 10.042, -5.779], [0.007, 1.982, -5.629], [0.021, 6.025, -5.637], [2.001, 6.004, -4.245], [-2.001, 2.001, -4.245], [-2.001, 6.004, -4.245], [-2.001, 10.006, -4.245], [-6.004, 6.004, -4.245], [2.001, 8.005, -2.83], [-2.001, 4.002, -2.83], [-2.001, 8.005, -2.83], [-6.004, 4.002, -2.83], [-6.004, 8.005, -2.83], [-4.002, 8.005, -1.415], [0.0, 0.0, -1.415], [0.0, 4.002, -1.415], [0.0, 8.005, -1.415], [-4.002, 4.002, -1.415], [-4.002, 10.006, 0.0], [0.0, 2.001, 0.0], [0.0, 6.004, 0.0], [0.0, 10.006, 0.0], [-4.002, 6.004, 0.0], [-2.001, 6.004, 1.415], [-2.001, 10.006, 1.415], [-6.004, 6.004, 1.415], [2.001, 6.004, 1.415], [-2.001, 2.001, 1.415], [-2.001, 8.005, 2.83], [-6.004, 4.002, 2.83], [-6.004, 8.005, 2.83], [2.001, 8.005, 2.83], [-2.001, 4.002, 2.83], [0.0, 4.002, 4.245], [0.0, 8.005, 4.245], [-4.002, 4.002, 4.245], [-4.002, 8.005, 4.245], [4.002, 8.005, 4.245], [-0.001, 5.978, 5.628], [-0.033, 10.046, 5.627], [-4.005, 6.003, 5.828], [-3.971, 9.964, 5.628], [-0.002, 2.026, 5.627], [-2.024, 2.082, 6.992], [2.024, 5.921, 6.992], [-2.001, 10.005, 7.141], [-6.14, 6.066, 7.238], [-1.87, 5.936, 7.241], [1.998, 8.004, 8.294], [1.998, 4.143, 8.565], [-2.017, 3.857, 8.566], [-1.256, 8.05, 8.501], [-6.746, 3.954, 8.497], [-4.006, 6.02, 10.438], [1.994, 7.99, 10.743], [-7.132, 3.618, 10.908], [-0.878, 8.374, 10.919], [-1.599, 2.953, 10.848], [1.603, 5.039, 10.856], [3.195, 6.404, 12.06], [0.809, 9.597, 12.057], [-0.423, 1.211, 12.05], [0.423, 6.784, 12.068], [-2.006, 10.005, 12.154], [-0.0, 3.993, 12.173], [-5.615, 4.816, 12.204], [-2.392, 7.18, 12.216], [-2.821, 4.389, 12.231], [-5.186, 7.605, 12.245], [2.004, 7.997, 13.516], [-4.431, 3.163, 13.57], [-3.578, 8.835, 13.578], [1.164, 2.411, 13.585], [-1.167, 5.577, 13.581], [0.798, 9.591, 15.077], [3.208, 6.404, 15.086], [0.411, 6.794, 15.081], [-0.414, 1.196, 15.083], [-2.397, 7.205, 15.094], [-5.618, 4.787, 15.09], [-2.798, 4.39, 15.108], [-5.215, 7.6, 15.119], [-1.999, 9.998, 15.139], [-0.004, 3.992, 15.149], [-4.009, 5.99, 16.518], [1.603, 5.205, 16.543], [-0.788, 8.39, 16.532], [-7.217, 3.603, 16.538], [-1.61, 2.782, 16.543], [-5.206, 7.592, 18.003], [0.404, 6.799, 18.001], [-2.002, 9.99, 18.023], [-0.407, 1.196, 18.026], [-2.814, 4.39, 17.991], [-5.611, 4.794, 17.998], [-0.006, 3.993, 18.03], [-2.4, 7.188, 17.989], [3.204, 6.401, 17.996], [-3.207, 1.586, 18.01], [-1.209, 5.602, 19.458], [-3.589, 8.783, 19.452], [1.989, 8.016, 19.47], [-4.405, 3.179, 19.467], [1.193, 2.386, 19.475]]}}], "notes_on_the_results": {"notes": ["the search could add or remove atoms at the chemical potentials given, as if from a reservoir, and the interface energy includes what that gained; had the two crystals been their only source, with pure elements left over, the same cells would give 1.60 J/m², or less if those elements reacted in turn", "the learned potential has this contact's own cell up to 4% from r²SCAN's, so its choice of cells, and the strain energy that the interface energy rests on, are less sure"]}, "run_times": ["structure search with the learned potential PET-MAD, 6 runs (116 to 193 atoms): 609 to 980 s each on 16 vCPUs (AMD EPYC, Intel Xeon).", "r²SCAN relaxation in our DFT code, 4 runs (116 to 149 atoms): 116 to 270 s each on 16 vCPUs (AMD EPYC, Intel Xeon).", "r²SCAN single point in our DFT code (116 atoms): 341 s on 16 vCPUs (AMD EPYC).", "r²SCAN single point in our DFT code, 3 runs (116 to 149 atoms): 129 to 304 s each on 16 vCPUs (AMD EPYC)."]}